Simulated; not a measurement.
{"formula": "VNi4Pt4", "space_group": "I4/mmm", "property": "electric field gradients and quadrupole couplings", "method": {"name": "r²SCAN", "program": "our DFT code", "known_error": "These runs use our DFT code's usual PAW data, as the ground state did."}, "notes": ["The gradients are for atoms at rest. Vzz is the tensor's principal value of largest size. A coupling is the size of eQVzz/h, for the isotope's tabulated quadrupole moment Q (Stone, IAEA, INDC(NDS)-0833, 2021).", "Spin–orbit coupling is left out, which can move the gradients at and beside Pt. In our tests it moved some heavy elements' by next to nothing, and Bi's in Bi₂Se₃ by over half.", "We haven't compared a gradient at Pt with measurement, so the known error doesn't cover it.", "The gradients are those of the magnetic state, whose order, uneven filling of the orbitals or slight distortion can give a site a gradient or an asymmetry that the structure's symmetry forbids. Where it makes a site's atoms differ, the largest is given. An NQR line leaves out the hyperfine field of that order, which would split it.", "The remaining notes are on the crystal's structure and ground state.", "r²SCAN can give a metal moments that are too large, or that the real one lacks, and can choose the wrong order."], "caution": "Some of these results are doubtful; see the notes after them.", "values": {"sites": {"V": {"Vzz_1e21_V_per_m2": 1.8, "asymmetry": 0.0, "isotope": "51V", "quadrupole_coupling_size_MHz": 2.26, "highest_NQR_line_MHz": 0.484}, "Ni": {"Vzz_1e21_V_per_m2": -0.66, "asymmetry": 0.87, "isotope": "61Ni", "quadrupole_coupling_size_MHz": 2.59, "highest_NQR_line_MHz": 1.45}, "Pt": {"Vzz_1e21_V_per_m2": 9.76, "asymmetry": 0.32, "Vzz_axis": "at right angles to c (towards a neighbouring V)"}}}, "structure": {"cell": {"a": 7.867, "c": 3.765}, "sites": [["V", "2a", 0, 0, 0], ["Ni", "8h", 0.341, 0.341, 0], ["Pt", "8i", 0.3183, 0, 0]], "relaxed_in": "r²SCAN", "starting_structure": "a calculated one, made by putting other elements into a structure from the Materials Project or the Crystallography Open Database and relaxing it with the learned potential PET-OMat"}, "ground_state": {"method": "r²SCAN", "program": "our DFT code", "energy_above_hull_meV_per_atom": 5, "magnetic_order": "ferrimagnetic"}, "notes_on_the_results": {"notes": ["By Löwdin's projections in our DFT code, Pt's d orbitals hold 9.00 electrons, and dxy + dx²−y² − (dxz + dyz)/2 − dz² is +0.09, with z along the axis of Vzz. These counts move charge from anions to cations, so they compare only between sites with like neighbours, and to about 0.03 electron. A positive imbalance makes Vzz more positive, but uneven p orbitals, which aren't counted, often outweigh it.", "The gradient at Pt is what is left of large parts that cancel.", "The gradient at Ni is less sure than the known error says. In our repeats of gradients over 0.3 × 10²¹ V/m² that passed our other checks, our DFT code's and VASP's sizes differed by over a quarter at 17 of 48 sites of Ni, against 4% of the sites of most other elements.", "At V and Ni, a coarser mesh of k-points may change the gradient by up to a quarter, or by 0.04 × 10²¹ V/m² where it is small.", "Where the asymmetry is near 1, Vzz's sign and axis say little."]}, "run_times": {"this_property": ["Our DFT code, r²SCAN single point with electric field gradients (9 atoms, 3,993 k-points, spin-polarised): 1.8 min on 16 vCPUs (Intel Xeon).", "Our DFT code, r²SCAN single point with electric field gradients on a coarser k-mesh as a check (9 atoms, 1,536 k-points, spin-polarised): 92 s on 4 vCPUs (Intel Xeon).", "Our DFT code, r²SCAN single point (9 atoms, 1,029 k-points, spin-polarised): 42 s on 16 vCPUs (AMD EPYC).", "Together these used 46 vCPU-minutes."]}}